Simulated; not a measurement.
{"formula": "AgPF6", "space_group": "R-3", "property": "lattice thermal conductivity", "of": {"temperature_K": 600}, "method": {"name": "the phonons' Boltzmann equation with three-phonon, four-phonon and isotope scattering, and wave-like tunnelling between branches, on forces from r²SCAN", "program": "The DFT code, phono3py 4.13 and FourPhonon 1.3, with our own scripts for the force constants", "known_error": "In our tests near 300 K, some in PBEsol, crystals that were too anharmonic for this method or had imaginary modes came out at 0.3 to 4 times the measured value."}, "notes": ["The crystal is taken as perfectly ordered, and any mixing of its elements on one kind of site, as in a solid solution, would usually lower the conductivity, and greatly if their masses differ widely.", "Wavevectors q are in the reciprocal axes of the conventional cell.", "The remaining notes are on the crystal's structure and ground state.", "r²SCAN puts Cu's and Ag's filled d levels too high, so such a compound's gap is typically 1 to 2 eV too narrow, and can close."], "caution": "Some of these results are doubtful; see the notes after them.", "values": {"conductivity_W_per_m_K": null}, "structure": {"cell": {"a": 5.048, "c": 13.961}, "sites": [["Ag", "3a", 0, 0, 0], ["P", "3b", 0, 0, 0.5], ["F", "18f", 0.0516, 0.2838, 0.4332]], "relaxed_in": "r²SCAN", "starting_structure": "a calculated one from the Alexandria database"}, "ground_state": {"method": "r²SCAN", "program": "dft", "energy_above_hull_meV_per_atom": 0, "magnetic_order": "none"}, "notes_on_the_results": {"notes": ["The conductivity isn't settled, since at 600 K the calculated widths of its phonons are on average 57.7% of their frequencies, counting none as over 100%, and we trust this perturbation theory only up to 8%. Without four-phonon scattering, whose calculated rates are unsure once they are so high, the mean width would be 19.4%. The fitted force constants give no imaginary phonon.", "The solution itself came to 2.45 W/(m K), as a mean over directions. That and the figures below may be far off, and count as no values. In our tests, crystals that were too anharmonic mostly came out at 0.4 to 0.9 times their measured conductivities, but CuI at 4 times. The force constants were fitted to the forces in 170 randomly displaced supercells, with Born charges found by perturbation theory with r²SCAN.", "By direction, the solution came to 2.43 W/(m K) in the plane of a and b, and 2.50 along c.", "The heat capacity is 2.94 MJ/(m³ K). In displacements as large as classical thermal motion's, the cubic forces are 19% of the harmonic ones. The strongest bonds set that figure, which says little of a loosely held atom. Over all the modes, most of which carry little heat, the phonons' widths are on average 57.7% of their frequencies, and would be 19.4% without four-phonon scattering. Four-phonon collisions make 86% of the scattering of those that carry the heat.", "Half of the heat is carried by phonons below 40 cm⁻¹, and nine tenths below 843, in a spectrum that reaches 910 and whose widest gap runs from 141 to 303. Half is carried by free paths of over 0.07 nm, in modes that hold 2.6% of the heat capacity. Half is carried by phonons that are faster than 1.6 km/s, and half by those that live longer than 0.06 ps. These medians follow whichever modes still carry the heat, so more scattering can raise them.", "By frequency, in steps of 100 cm⁻¹ from zero, the shares of the heat are 64, 7, 0, 4, 1, 6, 0, 2 and 17%. By branch, counted from the lowest at each wavevector, the first 6 carry 13, 25, 13, 6, 3 and 3%, and the other 18 together 37%.", "These are the 8 modes with the largest shares of the heat on this mesh of 1,089 wavevectors, each with its number of equivalent wavevectors, its frequency, speed and lifetime, and their joint share: branch 2 at q = (1/11, 0, 0), ×6, 14 cm⁻¹, 2.5 km/s, 0.51 ps, 5.8%; branch 3 at q = (1/11, 0, 0), ×6, 19 cm⁻¹, 2.8 km/s, 0.34 ps, 5.0%; branch 2 at q = (0, 1/11, 1/3), ×6, 17 cm⁻¹, 1.9 km/s, 0.50 ps, 3.5%; branch 1 at q = (0, 1/11, 1/3), ×6, 10 cm⁻¹, 1.4 km/s, 0.85 ps, 3.1%; branch 2 at q = (1/11, 0, 1/3), ×6, 20 cm⁻¹, 2.3 km/s, 0.28 ps, 2.8%; branch 2 at q = (1/11, 1/11, 0), ×6, 23 cm⁻¹, 2.5 km/s, 0.22 ps, 2.1%; branch 2 at q = (2/11, 0, 0), ×6, 27 cm⁻¹, 2.4 km/s, 0.18 ps, 1.5%; branch 3 at q = (0, 0, 1/3), ×2, 22 cm⁻¹, 2.5 km/s, 0.29 ps, 1.5%. The modes nearest Γ also stand for the longer waves that the mesh misses, so their shares, and those of the lowest frequencies, depend on the mesh. The four-phonon rates are sampled at random, so the lifetime and share of a mode that is scattered mostly that way can be far off.", "It would be 13% higher without four-phonon scattering, the same with one isotope of each element, and the same by relaxation times. Tunnelling between modes gives 99% of it, or 2.4 W/(m K), which is left out of the shares of the heat above. In grains of 100 nm, whose walls scatter every phonon, it is 2.45 W/(m K), or 100% as much. That includes 2.4 W/(m K) of tunnelling, which was calculated again with the walls' scattering added to the modes' widths. Of the heat in those grains, tunnelling aside, half is carried below 40 cm⁻¹ and nine tenths below 843, and the lowest three branches carry 51%. With tunnelling, the conductivity within such a grain is 2.43 W/(m K) along a, 2.43 along b and 2.50 along c. Tunnelling isn't calculated again for the mean values without four-phonon scattering and with one isotope of each element, but is held at 2.4 W/(m K).", "By the fitted force constants, the lowest optical mode at Γ is 77 cm⁻¹, with 100% of its kinetic energy on F; and the lowest mode of the waves that double the cell, at q = (0, 1/2, 1), is 22 cm⁻¹, moving the atoms mostly perpendicular to c, with 53% of its kinetic energy on Ag, 37% on F and 11% on P. Under 40 cm⁻¹ the fit can be off by tens of cm⁻¹, and can hide a weak instability. A mode can be low because its atoms are heavy, so these shares needn't show which atom is held most loosely.", "At 600 K its phonons are strongly damped. Heat then also shifts their frequencies, which is left out, and can change the value by a third or more. The widths and the four-phonon share may be too high, and the conductivity too low, since the crystal has stiff bonds, with phonons up to 910 cm⁻¹, and where such bonds swing, as in a molecular ion, this method can overstate four-phonon scattering.", "Its harmonic spectrum, by frozen waves, leaves it unsettled whether any mode is imaginary. The lowest came out at 6i cm⁻¹ at q = (1/2, −3/8, 1/8).", "The remaining notes are on the crystal's structure and ground state.", "Learned potentials relaxed some other structures of this formula and put them higher, and DFT didn't calculate them, so one may still be lower."]}, "run_times": {"this_property": ["Drawing of randomly displaced supercells: 1 s on 4 vCPUs (AMD EPYC).", "r²SCAN single point, 174 runs: from 7 s (24 atoms, 9 k-points) to 24 s (40 atoms, 12 k-points) on 4 vCPUs (AMD EPYC), summing to 38 min.", "r²SCAN DFPT permittivity and Born charges with their ground state (8 atoms, 98 k-points, further k-points of its own for the field's response): 7 s on 16 vCPUs (AMD EPYC).", "phono3py and FourPhonon, phonon Boltzmann transport with three-phonon scattering and randomly sampled four-phonon processes, after a fit of force constants to given forces (8 atoms, 1,089 three-phonon q-points): 3.0 min on 16 vCPUs (AMD EPYC).", "Together these used 3.3 vCPU-hours."]}}